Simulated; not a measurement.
{"formula": "Ag2CdSiSe2S2", "space_group": "C2", "property": "point defect", "of": {"defect": "P on Si's site"}, "method": {"name": "HSE06 supercell at one k-point, with the atoms held where r²SCAN left them after a search in PBEsol, and corrected for its size", "program": "VASP 6.6.1, with our DFT code for the band gap and the permittivities, and pydefect 0.10.1 for the correction"}, "notes": ["Charges from +1 to −1 were calculated, in a supercell of 48 atoms whose images lie 10.8 Å apart. There, at one mean-value k-point, away from Γ, VASP relaxed twelve defect structures with PBEsol, and then, with r²SCAN, the best at each charge that the defect held. A relaxation stops, often at its first step in the second functional, once it is predicted to gain under 4 meV more in the first or 8 meV in the second, and that gain is counted. One that runs out of steps may have up to 50 meV left. The size correction (after Kumagai and Oba) uses a static permittivity of 8.7 to 10.2 by axis.", "Only the nearest neighbours are listed, so longer bonds may be left out.", "The remaining notes are on the crystal's structure and ground state.", "r²SCAN puts Cu's and Ag's filled d levels too high, so such a compound's gap is typically 0.6 to 1.1 eV too narrow, and can close."], "values": {"host_band_gap_eV": 1.72, "stable_charges": [1, -1], "transition_levels": [{"charges": "+1/-1", "above_valence_band_eV": 1.52, "below_conduction_band_eV": 0.2}]}, "structure": {"cell": {"a": 13.061, "b": 5.675, "c": 5.685, "beta": 115.06}, "sites": [["Ag", "4c", 0.2498, 0, 0.2875], ["Cd", "2a", 0, 0.5184, 0], ["Si", "2b", 0, 0.0255, 0.5], ["Se", "4c", 0.1207, 0.7959, 0.8344], ["S", "4c", 0.1065, 0.2337, 0.3819]], "relaxed_in": "r²SCAN", "starting_structure": "a calculated one from the Open Quantum Materials Database"}, "ground_state": {"method": "r²SCAN", "program": "our DFT code", "energy_above_hull_meV_per_atom": 33, "magnetic_order": "none"}, "notes_on_the_results": {"notes": ["VASP then ran HSE06 on three of the defect's structures and on the perfect cell, with the atoms held. Those are the states that were stable in r²SCAN or might become so, and the hybrid hasn't tested any other charge. The valence-band top is the perfect cell's highest level, moved by r²SCAN's step from its k-point to the true top, and the gap of 1.7 eV is HSE06's by our DFT code.", "As the Fermi level rises through the gap, the defect's charge goes from +1 to −1. (+1/−1) lies 1.52 eV above the valence-band top and 0.20 eV below the conduction-band bottom. It takes more than one electron at once (negative U), and there the charge 0 lies 0.13 eV higher.", "Counting from the valence-band top, the study from r²SCAN's energies, in the same gap, has (+1/−1) at 1.41 eV.", "At a charge of +1, it has 2 S at 2.07 Å and 2 Se at 2.25 Å, where Si had 2 S at 2.14 Å and 2 Se at 2.29 Å. At a charge of −1, it has 2 S at 2.15 Å and 1 Se at 2.33 Å, where Si had 2 S at 2.14 Å and 2 Se at 2.29 Å (of which 1 Se is now 3.65 Å away), and lies 1.5 Å off the site."], "on_the_method": {"known_error": "Twenty donors' levels were 0.13 eV from measured ones on average, but the eight deeper than 0.1 eV were 0.3 off and the worst 1.2."}}, "run_times": {"this_property": ["Our DFT code, r²SCAN single point (8 atoms, 48 k-points): 9 s on 4 vCPUs (Intel Xeon 6975P-C).", "Our DFT code, HSE06 single point with band energies (8 atoms, 75 k-points, bands at 2 k-points): 75 s on 16 vCPUs (AMD EPYC).", "Our DFT code, r²SCAN single point with band energies (8 atoms, 5×5×5 k-mesh, bands at 4 k-points): 21 s on 4 vCPUs (AMD EPYC).", "Our DFT code, r²SCAN DFPT Γ-point phonons, permittivity and Born charges with their ground state (8 atoms, 128 k-points, further k-points of its own for the field's response): 4.7 min on 16 vCPUs (Intel Xeon).", "pydefect, finite-size charge corrections, 16 runs: 2 to 4 s each on 4 vCPUs (AMD EPYC), summing to 43 s.", "Its runs, timed or not, include those on the perfect crystal, and the semilocal search for the defect's structures."]}}